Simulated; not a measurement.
{"formula": "La2Ru12As7", "space_group": "P-6", "property": "orbital make-up of the electronic states", "method": {"name": "r²SCAN, with Löwdin's projections of the states", "program": "our DFT code", "known_error": "In our tests on 61 crystals, our DFT code and VASP agreed within 0.05 eV on a centre and 1 point on a share nine times in ten, but another choice of orbitals often changes a share by 10 to 60% of itself, and typically moves a centre by 0.1 eV, or by 0.3 for an early metal's d and 0.7 for a metal's p."}, "notes": ["Our DFT code projects the states on free atoms' orbitals, made orthogonal by Löwdin's method, and our own script averages over energy, so counts and shares are approximate.", "A shell's centre is the mean energy of the middle 80% of its filled states, over all its element's atoms, and its marks are the means around their 10% and 90% points. Its count includes its share of the bonds, so a formally empty shell has one too.", "Energies are from the Fermi level, and states are counted down to −12 eV, or −17 for La 5d, As 4s and As 4p. A shell may have gaps between its marks, so its centre is a mean and needn't be a level. Weight in a distant band can pull a mark far out, and the centre too.", "Densities of states are of both spins, and are converged to about 5%, except beside narrow peaks and in dips. Those at the Fermi level are averaged over about 0.1 eV, so beside a steep edge they take in its tail.", "The rest of the states lies in shells that aren't named, such as most elements' outer s, or in no orbital, as between the atoms. Most metals' empty p shells aren't projected on, so their neighbours' counts and shares take in part of that weight.", "The d shell of La is wide enough to take in part of the neighbours' states, so its weight in the filled states and at the Fermi level can be too high.", "The f shell of La is empty in the free atom, so its count is mixed in from other states, and its weight in the filled states and at the Fermi level depends much on the projection."], "structure": {"cell": {"a": 9.76, "c": 4.044}, "sites": [["La", "1a", 0, 0, 0], ["La", "1d", "1/3", "2/3", 0.5], ["Ru", "3j", 0.0903, 0.3939, 0], ["Ru", "3j", 0.3944, 0.2174, 0], ["Ru", "3k", 0.0525, 0.7698, 0.5], ["Ru", "3k", 0.552, 0.1258, 0.5], ["As", "1e", "2/3", "1/3", 0], ["As", "3j", 0.0818, 0.6374, 0], ["As", "3k", 0.2702, 0.0458, 0.5]], "relaxed_in": "r²SCAN", "starting_structure": "a calculated one from the Alexandria database"}, "values": {"filled_shells": {"La 5d": {"electrons_per_atom": 2.3, "centre_eV": -2.79, "lower_mark_eV": null, "upper_mark_eV": -0.5}, "La 4f": {"electrons_per_atom": 0.2, "centre_eV": -1.67, "lower_mark_eV": -4.8, "upper_mark_eV": -0.3}, "Ru 4d": {"electrons_per_atom": 7.3, "centre_eV": -2.39, "lower_mark_eV": -5.2, "upper_mark_eV": -0.6}, "As 4s": {"electrons_per_atom": 1.5, "centre_eV": -12.29, "lower_mark_eV": -13.0, "upper_mark_eV": -8.7}, "As 4p": {"electrons_per_atom": 3.3, "centre_eV": -4.89, "lower_mark_eV": -6.4, "upper_mark_eV": -2.1}}, "states_at_the_fermi_level_per_eV_per_atom": 0.45, "mean_states_per_eV_per_atom_in_ranges_from_the_fermi_level": {"−1.5 to 0 eV": 1.14, "−0.3 to 0 eV": 0.65, "0 to 0.3 eV": 0.35, "0 to 1.5 eV": 0.55}, "shares_at_the_fermi_level_percent": {"Ru 4d": 76, "As 4p": 9, "La 5d": 7, "As 4s": 2, "La 4f": 1, "the rest": 5}, "states_at_the_fermi_level_per_eV_per_atom_of_its_element": {"La 5d": 0.31, "La 4f": 0.067, "Ru 4d": 0.59, "As 4s": 0.026, "As 4p": 0.12}}, "ground_state": {"method": "r²SCAN", "program": "our DFT code", "energy_above_hull_meV_per_atom": 47, "magnetic_order": "none"}, "notes_on_the_results": {"notes": ["Part of La 5d lies far down, among the s bands, which pull its lower mark down to −8.8 eV, so that isn't given as a value.", "Within 1.5 eV of the Fermi level the density of states, per eV and atom and averaged over about 0.1 eV, is highest (1.58) at −1.25 eV. It stays above half of that from −2.28 to −0.23 eV, which reaches beyond those 1.5 eV. Within 1.5 eV of the Fermi level it is lowest (0.27) at +0.25 eV."]}, "run_times": {"this_property": ["Our DFT code, r²SCAN single point with density of states (21 atoms, 225 k-points, 1,024-point k-mesh for the density of states): 2.5 min on 16 vCPUs (Intel Xeon)."]}}